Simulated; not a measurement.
{"formula": "K2PdF4", "space_group": "C2/m", "property": "Seebeck coefficient against doping and temperature", "of": {"carriers": "electrons"}, "method": {"name": "Boltzmann equation at a constant relaxation time, on HSE06's bands with spin–orbit coupling, as our own script fitted them to its levels and r²SCAN's", "program": "The DFT code and BoltzTraP2 26.3.1", "known_error": "In our only tests with gaps over 1 eV in r²SCAN, on three oxides and TiCoSb, whose gaps reach 2.2 eV, it fell short of all 14 measured coefficients, typically by a third."}, "notes": ["BoltzTraP2 interpolated the bands from 158 k-points that symmetry leaves distinct, and misses further points near the edges by about 1 meV.", "Each mass is that of one parabolic band with as many electrons and the same conductivity or Seebeck coefficient.", "While one sign of carrier conducts, the coefficient depends on how the relaxation time changes with energy, and not on its length. The second set of values has scattering in proportion to the density of states, which in doped crystals missed measurements by more, nearly always falling short, and sometimes had the wrong sign.", "Doping only moves the Fermi level in the static crystal's bands, which is crude at 10²¹ per cm³. Phonon drag and polarons are left out, and whether the crystal can be so doped or so heated isn't calculated.", "The remaining notes are on the crystal's structure and ground state.", "In our tests on compounds of Rh, Ir, Pd, Pt or Au with oxygen or a halogen, the gap in r²SCAN was typically 30 to 50% narrower than HSE06's, which may itself be too wide."], "caution": "Some of these results are doubtful; see the notes after them.", "structure": {"cell": {"a": 9.47, "b": 5.909, "c": 4.292, "beta": 91.38}, "sites": [["K", "4i", 0.3484, 0, 0.2787], ["Pd", "2a", 0, 0, 0], ["F", "8j", 0.1078, 0.2394, 0.2209]], "relaxed_in": "r²SCAN", "starting_structure": "a calculated one from the Materials Project"}, "values": {"net_doping_per_cm3": [1e+18, 1e+19, 1e+20, 1e+21], "seebeck_coefficient_microvolt_per_K": {"300 K": [-779, -580, -382, -185], "600 K": [-819, -620, -422, -221], "900 K": [-829, -631, -432, -230]}, "seebeck_coefficient_with_scattering_by_density_of_states_microvolt_per_K": {"300 K": [-758, -560, -362, -170], "600 K": [-812, -614, -415, -216], "900 K": [-827, -628, -430, -228]}, "seebeck_coefficient_by_axis_microvolt_per_K": {"best conducting": {"300 K": [-782, -584, -386, -189], "600 K": [-821, -623, -424, -223], "900 K": [-831, -632, -433, -231]}, "second": {"300 K": [-742, -543, -344, -139], "600 K": [-777, -579, -380, -178], "900 K": [-801, -602, -404, -203]}, "third": {"300 K": [-766, -568, -371, -186], "600 K": [-844, -646, -447, -248], "900 K": [-852, -654, -455, -251]}}, "conductivity_over_relaxation_time_1e18_per_ohm_m_s": {"300 K": [0.0047, 0.047, 0.47, 4.4], "600 K": [0.0035, 0.035, 0.35, 3.3], "900 K": [0.0027, 0.027, 0.27, 2.6]}, "conductivity_over_relaxation_time_by_axis_1e18_per_ohm_m_s": {"best conducting": {"300 K": [0.013, 0.13, 1.3, 12], "600 K": [0.0098, 0.098, 0.98, 9.3], "900 K": [0.0076, 0.076, 0.76, 7.2]}, "second": {"300 K": [0.0013, 0.013, 0.13, 1.1], "600 K": [0.00069, 0.0069, 0.068, 0.6], "900 K": [0.00045, 0.0045, 0.044, 0.4]}, "third": {"300 K": [0.00012, 0.0012, 0.011, 0.1], "600 K": [9.5e-05, 0.00095, 0.0095, 0.091], "900 K": [8.3e-05, 0.00083, 0.0083, 0.079]}}, "fermi_level_above_the_conduction_band_bottom_eV": {"300 K": [-0.18, -0.12, -0.06, 0.01], "600 K": [-0.41, -0.29, -0.17, -0.04], "900 K": [-0.65, -0.47, -0.29, -0.1]}, "conductivity_mass_in_electron_masses": {"300 K": [6.0, 6.0, 6.1, 6.4], "600 K": [8.0, 8.0, 8.0, 8.4], "900 K": [10, 10, 10, 11]}, "seebeck_mass_in_electron_masses": {"300 K": [9.1, 9.1, 9.0, 8.4], "600 K": [6.2, 6.2, 6.2, 5.7], "900 K": [4.5, 4.5, 4.5, 4.1]}, "highest_power_factor_over_relaxation_time_1e10_W_per_m_K2_s": {"300 K": 15, "600 K": 16, "900 K": 14}, "doping_at_that_power_factor_per_cm3": {"300 K": 1e+21, "600 K": 1e+21, "900 K": 1e+21}, "seebeck_coefficient_at_that_power_factor_microvolt_per_K": {"300 K": -185, "600 K": -221, "900 K": -230}, "gap_of_these_bands_eV": 4.27}, "ground_state": {"method": "r²SCAN", "program": "dft", "energy_above_hull_meV_per_atom": 0, "magnetic_order": "none"}, "notes_on_the_results": {"notes": ["The electrons are so heavy that they may hop rather than move in bands, which the calculation assumes.", "The bands are r²SCAN's, corrected by a fit to HSE06's own levels at 64 k-points. Near the edges the fit misses a point that is left out of it by about 5 meV, on average.", "The bands have a gap of 4.27 eV, against a gap of 2.38 eV in r²SCAN with spin–orbit coupling.", "Within 0.3 eV of their bottom, the conduction bands have minima at the zone-boundary point k = (0.5, 0.5, 0) (one valley). Here k is in the reciprocal axes of the conventional cell. Valleys with a barrier of under 15 meV between them count as one.", "The values without an axis are for grains of all orientations side by side. In so low a symmetry the axes are the conductivity's principal ones, which are found anew at each doping and temperature. It can conduct under 5% as well along the third as it does at best, so the coefficient there is of little use.", "The highest power factor is sought among the dopings of 10¹⁷ to 10²¹ per cm³ that give the coefficient the carriers' own sign, and leave the Fermi level within 0.5 eV of the gap. At 300, 600 and 900 K it is still rising at one of those limits."]}, "run_times": {"this_property": ["r²SCAN+SOC single point with band energies, 3 runs (7 atoms, 80 k-points): from 9 s (bands at 18 k-points) to 13 s (bands at 103 k-points) on 16 vCPUs (AMD EPYC), summing to 32 s.", "r²SCAN+SOC single point with band energies (7 atoms, 80 k-points, bands at 8 k-points): 18 s on 4 vCPUs (AMD EPYC).", "Gaussian-process model of a hybrid's correction to the bands, 3 runs: 1 to 2 s each on 4 vCPUs (AMD EPYC), summing to 5 s.", "HSE06+SOC single point with band energies, 2 runs (7 atoms, 50 k-points, light settings): 39 s (bands at 20 k-points) and 43 s (bands at 26 k-points) on 16 vCPUs (AMD EPYC).", "BoltzTraP2, band interpolation and Boltzmann transport (7 atoms, 5 bands, 158 irreducible k-points): 6 s on 4 vCPUs (AMD EPYC).", "BoltzTraP2, band interpolation and search for valleys (7 atoms, 5 bands, 158 irreducible k-points): 2 s on 4 vCPUs (AMD EPYC).", "Together these used 32 vCPU-minutes."]}}